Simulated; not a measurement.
{"formula": "Y6GaAl2", "space_group": "Immm", "property": "orbital make-up of the electronic states", "method": {"name": "r²SCAN, with Löwdin's projections of the states", "program": "our DFT code", "known_error": "In our tests on 61 crystals, our DFT code and VASP agreed within 0.05 eV on a centre and 1 point on a share nine times in ten, but another choice of orbitals often changes a share by 10 to 60% of itself, and typically moves a centre by 0.1 eV, or by 0.3 for an early metal's d and 0.7 for a metal's p."}, "notes": ["Our DFT code projects the states on free atoms' orbitals, made orthogonal by Löwdin's method, and our own script averages over energy, so counts and shares are approximate.", "A shell's centre is the mean energy of the middle 80% of its filled states, over all its element's atoms, and its marks are the means around their 10% and 90% points. Its count includes its share of the bonds, so a formally empty shell has one too.", "Energies are from the Fermi level, and states are counted down to −17 eV. A shell may have gaps between its marks, so its centre is a mean and needn't be a level. Weight in a distant band can pull a mark far out, and the centre too.", "Densities of states are of both spins, and are converged to about 5%, except beside narrow peaks and in dips. Those at the Fermi level are averaged over about 0.1 eV, so beside a steep edge they take in its tail.", "The rest of the states lies in shells that aren't named, such as most elements' outer s, or in no orbital, as between the atoms. Most metals' empty p shells aren't projected on, so their neighbours' counts and shares take in part of that weight.", "The d shell of Y is wide enough to take in part of the neighbours' states, so its weight in the filled states and at the Fermi level can be too high."], "values": {"filled_shells": {"Y 4d": {"electrons_per_atom": 2.0, "centre_eV": -1.21, "lower_mark_eV": -3.9, "upper_mark_eV": -0.3}, "Ga 4s": {"electrons_per_atom": 1.2, "centre_eV": -6.09, "lower_mark_eV": -6.8, "upper_mark_eV": -4.1}, "Ga 4p": {"electrons_per_atom": 2.6, "centre_eV": -1.63, "lower_mark_eV": -3.1, "upper_mark_eV": -0.6}, "Al 3p": {"electrons_per_atom": 2.5, "centre_eV": -1.6, "lower_mark_eV": -4.0, "upper_mark_eV": -0.4}}, "states_at_the_fermi_level_per_eV_per_atom": 0.52, "mean_states_per_eV_per_atom_in_ranges_from_the_fermi_level": {"−1.5 to 0 eV": 1.0, "−0.3 to 0 eV": 0.69, "0 to 0.3 eV": 0.66, "0 to 1.5 eV": 0.96}, "shares_at_the_fermi_level_percent": {"Y 4d": 73, "Al 3p": 14, "Ga 4p": 3, "the rest": 10}, "states_at_the_fermi_level_per_eV_per_atom_of_its_element": {"Y 4d": 0.58, "Ga 4s": 0.016, "Ga 4p": 0.12, "Al 3p": 0.34}}, "structure": {"cell": {"a": 9.679, "b": 9.836, "c": 10.455}, "sites": [["Y", "8l", 0, 0.2917, 0.3239], ["Y", "8m", 0.1951, 0, 0.2469], ["Y", "8n", 0.1762, 0.2654, 0], ["Ga", "2a", 0, 0, 0], ["Ga", "2c", 0.5, 0.5, 0], ["Al", "4e", 0.357, 0, 0], ["Al", "4j", 0.5, 0, 0.3778]], "relaxed_in": "r²SCAN", "starting_structure": "a calculated one from the Alexandria database"}, "ground_state": {"method": "r²SCAN", "program": "our DFT code", "energy_above_hull_meV_per_atom": 43, "magnetic_order": "none"}, "notes_on_the_results": {"notes": ["Within 1.5 eV of the Fermi level the density of states, per eV and atom and averaged over about 0.1 eV, is highest (1.36) at −0.45 eV. It stays above half of that from −1.53 to −0.12 eV, which reaches beyond those 1.5 eV. Within 1.5 eV of the Fermi level it is lowest (0.52) at the Fermi level."]}, "run_times": {"this_property": ["Our DFT code, r²SCAN single point with density of states (18 atoms, 5×5×5 k-mesh, 10×10×10 k-mesh for the density of states): 64 s on 16 vCPUs (AMD EPYC)."]}}